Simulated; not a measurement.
{"formula": "Hf3ZrO8", "space_group": "P1", "property": "surface energy and band edges", "of": {"face": "(0 0 1)", "terminations": ["O, with O at 0.53 Å, Hf at 1.05 Å and Zr at 1.39 Å beneath it as cut", "O, with O at 0.50 Å, Hf at 1.04 Å, Hf at 1.38 Å, O at 1.90 Å, O at 2.43 Å, O at 2.62 Å, O at 3.13 Å and Zr at 3.68 Å beneath it as cut"]}, "method": {"name": "r²SCAN on a slab", "program": "dft"}, "notes": ["The cut parts a slightly buckled plane of atoms, and a face that ends in the whole plane can have very different values.", "The cut breaks 19.6 Hf–O (2.14 to 2.25 Å) and 3.9 Zr–O (2.26 Å) bonds per nm², for the two new faces together.", "The slab's two sides differ, so its energy and stress are their means, and any pair of numbers is in the order of the terminations.", "The slab is bare and stoichiometric. A learned potential (PET-OMat) chose its cut.", "The values leave out spin–orbit coupling.", "The remaining notes are on the crystal's structure and ground state.", "The gap in r²SCAN is typically 20 to 30% too narrow, by our tests."], "caution": "Some of these results are doubtful; see the notes after them.", "structure": {"cell": {"a": 5.041, "b": 5.069, "c": 5.256, "alpha": 90.09, "beta": 90.01, "gamma": 90.15}, "sites": [["Hf", "1a", 0, 0, 0], ["Hf", "1a", 0, 0.5007, 0.4353], ["Hf", "1a", 0.5346, 0.5004, 0.9356], ["Zr", "1a", 0.5329, 0.0008, 0.4989], ["O", "1a", 0.1954, 0.1417, 0.3358], ["O", "1a", 0.2008, 0.6429, 0.1035], ["O", "1a", 0.3369, 0.1406, 0.8374], ["O", "1a", 0.3373, 0.6371, 0.6027], ["O", "1a", 0.7301, 0.2514, 0.1981], ["O", "1a", 0.7312, 0.7498, 0.2353], ["O", "1a", 0.8069, 0.2504, 0.7001], ["O", "1a", 0.8076, 0.7491, 0.7367]], "relaxed_in": "r²SCAN", "starting_structure": "an ordered model of a disordered alloy, made by putting other elements into a structure from the Materials Project or the Crystallography Open Database and relaxing it with the learned potential PET-OMat", "slab": {"atoms": 36, "thickness_A": 15.8, "surface_cell": {"a": 5.04, "b": 5.07, "gamma": 90.1}}}, "values": {"mean_surface_energy_J_per_m2": null, "ionisation_energy_eV": null, "electron_affinity_eV": null}, "ground_state": {"method": "r²SCAN", "program": "dft", "energy_above_hull_meV_per_atom": 20, "magnetic_order": "none"}, "notes_on_the_results": {"notes": ["As cut, the slab has an electric field inside, from a polar cut or from charge that passes between its sides, and it wasn't relaxed. Another termination of this face needn't have one. Such a field tilts a slab's levels, and makes its energy depend on its thickness. So its figures are unreliable, and none is given as a value."], "on_the_method": {"known_error": "None applies, since it gives no value."}}, "run_times": {"this_property": ["The learned potential PET-OMat, first guess at the structure, which DFT may not use (12 atoms): 9 s on 4 vCPUs (Intel Xeon).", "The learned potential PET-OMat, screening and relaxations of candidate slabs, 6 runs (at most 128 atoms): from 92 s (1 face) to 3.4 min (12 faces) on 16 vCPUs, summing to 12 min.", "r²SCAN single point, 24 runs: from 20 s (36 atoms, 16 k-points, cell with vacuum) to 17 min (144 atoms, 40 k-points, cell with vacuum) on 16 vCPUs (AMD EPYC), summing to 84 min.", "r²SCAN single point, 10 runs: from 10 s (12 atoms, 80 k-points) to 55 s (24 atoms, 54 k-points) on 4 vCPUs, summing to 3.6 min.", "r²SCAN relaxation in a fixed cell, 2 runs (12 k-points, cell with vacuum): 30 s (36 atoms, 6 steps) and 85 s (60 atoms, 8 steps) on 16 vCPUs (AMD EPYC).", "r²SCAN single point with band energies (60 atoms, 12 k-points, bands at 29 k-points, cell with vacuum): 79 s on 16 vCPUs (AMD EPYC).", "r²SCAN single point with band energies, 2 runs (12 atoms, bands at 1 k-point): 8 s (36 k-points) and 9 s (48 k-points) on 4 vCPUs (AMD EPYC).", "HSE06 single point with band energies (12 atoms, 36 k-points, bands at 2 k-points): 36 s on 16 vCPUs (AMD EPYC).", "HSE06 single point (36 atoms, 6 k-points, cell with vacuum): 8.5 min on 16 vCPUs (AMD EPYC).", "Together these used 29 vCPU-hours.", "These runs were for 10 cuts of its faces together."]}}